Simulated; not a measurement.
{"stack": "amorphous Al₂O₃ on amorphous InGaZnO₄", "model": "The clean cell has 270 atoms and is 11.0 × 11.0 Å in the plane. It repeats 14 Å of amorphous InGaZnO₄ and 11 Å of amorphous Al₂O₃, with no vacuum. The periodic stack has 14 Å of amorphous InGaZnO₄ and 11 Å of amorphous Al₂O₃, with two abrupt interfaces and no hydrogen. Both glasses were melted and quenched together, with walls to keep their cations from mixing, on the learned potential NEP89, and then annealed on the learned potential PET-MAD, while a restraint kept the layers from polarising along the normal. This one was chosen from 8 that r²SCAN relaxed, by their energies, gaps, built-in fields and odd coordinations. r²SCAN aged it by keeping whichever of 630 local disturbances lowered it, and relaxed its atoms and its period at a fixed area. The disorder of so small a cell leaves a built-in field of about 0.4 V/nm in the amorphous InGaZnO₄, in r²SCAN. It is one model of many possible local structures.", "method": "Plane-wave PAW DFT, with waves that fade out about a cutoff of 510 eV and end at 561, the one k-point (¼, ¼, ¼) and 0.01 eV of Gaussian smearing. The meta-GGA r²SCAN and the screened hybrid HSE06 each relaxed all the atoms, at a fixed lattice. A layer's band edges are calculated apart, in the same functional on a k-mesh, and lined up by the potential at its inner atoms. They are the bulk material's, and lack a thin layer's confinement, though a monolayer's are those of the lone sheet. A crystal's have r²SCAN's shift from spin–orbit coupling, which nothing else has, and a glass's lie in the tails of its bands. The edges of amorphous InGaZnO₄ are the mean highest filled and lowest empty levels of 6 bulk cells of about 100 atoms. They lie in its bands' tails, lack spin–orbit coupling, and in HSE06 scatter by 0.07 and 0.04 eV. Learned potentials quenched those cells, which were picked from more for a low energy and a wide gap, and DFT relaxed them. The edges of amorphous Al₂O₃ are the mean highest filled and lowest empty levels of 6 bulk cells of about 110 atoms. They lie in its bands' tails, lack spin–orbit coupling, and in HSE06 scatter by 0.16 and 0.10 eV. Learned potentials quenched those cells, which were picked from more for a low energy and a wide gap, and DFT relaxed them.", "known_errors": "Against 36 measured valence offsets at insulators, HSE06 was 0.73 eV off on average (36% of their size), mostly too low. That missed our marks, but beat predicting no change between like cases. Against 21 measured barriers for electrons, counted from either edge of the channel, HSE06 was 0.62 eV off on average (19% of their size). That missed our marks, but beat predicting no change between like cases. Laboratories differ by over 1 eV on several of these pairs, and many samples have an interlayer that these stacks lack. This stack's HSE06 barrier for holes from amorphous InGaZnO₄ into amorphous Al₂O₃, as a mean over its interfaces, is 1.21 eV (127%) under one laboratory's measurement, and has the opposite sign, so which side's band edge is the higher is probably wrong here. So small an interface with a glass has a dipole of its own: over the unstrained models of SiO₂ on Si(001), HSE06's barrier for holes runs from 3.4 to 4.1 eV, a range of 18%.", "band_offsets": [{"at": "interface 1, amorphous InGaZnO₄ under amorphous Al₂O₃", "from": "amorphous InGaZnO₄", "into": "amorphous Al₂O₃", "barrier for holes, eV": {"HSE06": -0.39, "HISS": -0.32, "TASK": -0.29, "r²SCAN": -0.36}, "barrier for electrons, eV": {"HSE06": 3.2, "HISS": 3.28, "TASK": 3.94, "r²SCAN": 3.22}}, {"at": "interface 2, amorphous InGaZnO₄ over amorphous Al₂O₃", "from": "amorphous InGaZnO₄", "into": "amorphous Al₂O₃", "barrier for holes, eV": {"HSE06": -0.13, "HISS": -0.06, "TASK": -0.03, "r²SCAN": -0.1}, "barrier for electrons, eV": {"HSE06": 2.95, "HISS": 3.02, "TASK": 3.68, "r²SCAN": 2.96}}], "layers": [{"material": "amorphous InGaZnO₄", "heights_angstrom": [0.0, 14.2], "bulk_gap_eV": {"HSE06": 2.62, "HISS": 3.55, "TASK": 2.47, "r²SCAN": 1.51}, "HSE06's slope of an electron's energy along z, eV/nm, by a fit that is drawn towards zero where the sites scatter": 0.1}, {"material": "amorphous Al₂O₃", "heights_angstrom": [14.2, 25.6], "bulk_gap_eV": {"HSE06": 5.44, "HISS": 6.51, "TASK": 6.12, "r²SCAN": 4.37}, "HSE06's slope of an electron's energy along z, eV/nm, by a fit that is drawn towards zero where the sites scatter": -0.35}], "this_cell's_own_gap_at_its_k_point_eV": {"HSE06": 3.17, "HISS": 4.07, "TASK": 3.01, "r²SCAN": 2.06}, "structure_in_HSE06": {"lattice_angstrom": [[11.0, 0.0, 0.0], [0.0, 11.0, 0.0], [0.0, 0.0, 25.637]], "symbols": ["Ga", "Ga", "Ga", "Ga", "Ga", "Ga", "Ga", "Ga", "Ga", "Ga", "Ga", "Ga", "Ga", "Ga", "Ga", "Ga", "Ga", "Ga", "Ga", "Ga", "In", "In", "In", "In", "In", "In", "In", "In", "In", "In", "In", "In", "In", "In", "In", "In", "In", "In", "In", "In", "Zn", "Zn", "Zn", "Zn", "Zn", "Zn", "Zn", "Zn", "Zn", "Zn", "Zn", "Zn", "Zn", "Zn", "Zn", "Zn", "Zn", "Zn", "Zn", "Zn", "O", "O", "O", "O", "O", "O", "O", "O", "O", "O", "O", "O", "O", "O", "O", "O", "O", "O", "O", "O", "O", "O", "O", "O", "O", "O", "O", "O", "O", "O", "O", "O", "O", "O", "O", "O", "O", "O", "O", "O", "O", "O", "O", "O", "O", "O", "O", "O", "O", "O", "O", "O", "O", "O", "O", "O", "O", "O", "O", "O", "O", "O", "O", "O", "O", "O", "O", "O", "O", "O", "O", "O", "O", "O", "O", "O", "O", "O", "O", "O", "Al", "Al", "Al", "Al", "Al", "Al", "Al", "Al", "Al", "Al", "Al", "Al", "Al", "Al", "Al", "Al", "Al", "Al", "Al", "Al", "Al", "Al", "Al", "Al", "Al", "Al", "Al", "Al", "Al", "Al", "Al", "Al", "Al", "Al", "Al", "Al", "Al", "Al", "Al", "Al", "Al", "Al", "Al", "Al", "Al", "Al", "Al", "Al", "Al", "Al", "Al", "Al", "O", "O", "O", "O", "O", "O", "O", "O", "O", "O", "O", "O", "O", "O", "O", "O", "O", "O", "O", "O", "O", "O", "O", "O", "O", "O", "O", "O", "O", "O", "O", "O", "O", "O", "O", "O", "O", "O", "O", "O", "O", "O", "O", "O", "O", "O", "O", "O", "O", "O", "O", "O", "O", "O", "O", "O", "O", "O", "O", "O", "O", "O", "O", "O", "O", "O", "O", "O", "O", "O", "O", "O", "O", "O", "O", "O", "O", "O"], "positions_angstrom": [[0.82, 9.31, 7.92], [9.99, 7.91, 10.15], [4.22, 7.52, 11.99], [1.36, 4.87, 3.96], [5.69, 5.31, 1.07], [4.7, 5.3, 10.37], [9.79, 8.94, 13.11], [0.95, 1.27, 13.07], [8.3, 3.75, 0.3], [3.89, 10.22, 9.19], [5.94, 2.04, 13.7], [2.29, 9.11, 13.35], [4.41, 2.72, 8.56], [6.69, 8.43, 13.77], [10.37, 0.28, 3.08], [2.85, 2.02, 3.43], [5.7, 2.4, 5.51], [2.86, 3.03, 11.19], [5.82, 2.1, 2.56], [10.75, 7.97, 3.95], [8.65, 8.23, 6.57], [7.38, 10.9, 4.13], [2.79, 4.03, 6.37], [3.87, 8.3, 6.93], [9.31, 1.07, 14.8], [10.95, 6.13, 1.15], [2.59, 3.95, 0.49], [9.41, 9.07, 1.05], [6.37, 10.82, 7.67], [0.25, 3.02, 8.82], [9.19, 2.84, 11.74], [3.58, 7.52, 1.06], [8.24, 5.01, 5.95], [6.01, 7.33, 4.28], [4.27, 9.87, 3.46], [8.09, 2.56, 8.51], [9.77, 0.54, 6.49], [6.3, 8.14, 9.64], [9.37, 10.93, 9.99], [1.19, 5.33, 11.61], [2.25, 7.6, 9.58], [2.89, 7.11, 4.27], [6.14, 1.24, 10.56], [4.99, 10.33, 12.42], [8.86, 2.85, 3.52], [6.91, 0.22, 0.65], [4.35, 4.9, 13.44], [8.44, 5.79, 2.93], [1.46, 9.64, 1.82], [5.63, 5.4, 7.39], [10.99, 2.88, 1.61], [1.61, 10.17, 5.03], [1.67, 0.51, 10.15], [0.28, 6.54, 6.72], [3.54, 0.55, 0.67], [8.56, 5.51, 9.01], [0.13, 2.96, 5.67], [5.0, 4.67, 3.98], [7.54, 6.27, 11.97], [2.74, 0.94, 7.12], [2.25, 1.0, 16.32], [7.47, 5.58, 15.05], [0.41, 9.72, 3.49], [6.57, 0.87, 5.94], [5.81, 0.28, 2.32], [1.38, 7.95, 18.58], [7.89, 6.9, 5.01], [0.82, 10.73, 6.72], [1.0, 5.12, 25.22], [8.09, 1.5, 10.59], [5.99, 2.8, 20.46], [10.14, 9.06, 8.65], [5.04, 6.46, 23.6], [3.38, 9.36, 11.86], [7.43, 4.43, 7.79], [9.66, 7.53, 2.52], [8.81, 10.56, 2.48], [1.66, 3.9, 10.02], [7.46, 4.74, 19.33], [1.39, 7.71, 1.11], [1.98, 9.77, 9.35], [0.68, 4.27, 16.13], [1.54, 10.75, 13.93], [8.3, 7.75, 13.22], [4.51, 3.44, 10.37], [5.61, 2.39, 23.12], [1.07, 6.71, 3.7], [0.39, 0.95, 1.72], [6.69, 4.61, 25.1], [0.48, 6.93, 10.4], [2.97, 8.82, 5.13], [7.5, 1.96, 25.17], [8.98, 5.33, 1.08], [0.26, 9.9, 0.23], [4.14, 2.32, 6.58], [5.84, 3.22, 1.17], [9.31, 3.54, 24.2], [6.66, 6.39, 17.37], [9.99, 0.53, 24.18], [10.12, 1.45, 4.48], [5.32, 1.45, 15.38], [9.74, 9.37, 11.32], [3.22, 6.43, 10.77], [5.7, 10.38, 9.78], [0.6, 5.61, 13.66], [7.79, 2.18, 13.79], [0.45, 1.92, 20.45], [3.86, 10.94, 22.75], [3.34, 9.81, 1.58], [7.06, 8.81, 7.81], [2.06, 9.76, 20.85], [8.11, 4.52, 12.4], [10.2, 7.24, 15.62], [7.58, 9.46, 0.22], [8.19, 8.25, 16.37], [3.06, 2.21, 1.63], [10.13, 1.09, 12.8], [4.06, 3.48, 24.68], [0.54, 8.28, 13.44], [2.14, 0.53, 24.96], [6.38, 5.56, 2.85], [7.83, 0.32, 16.23], [1.83, 6.29, 22.15], [0.99, 0.47, 22.54], [3.47, 6.74, 19.95], [2.91, 0.34, 4.12], [0.86, 4.91, 5.88], [9.08, 2.68, 1.61], [3.34, 1.17, 9.12], [10.94, 3.7, 12.27], [7.17, 2.04, 3.81], [4.2, 8.33, 9.03], [0.47, 9.66, 16.39], [9.45, 3.82, 14.85], [5.7, 7.19, 0.64], [5.19, 0.81, 25.21], [4.3, 1.93, 17.94], [5.89, 8.49, 11.96], [3.62, 8.25, 22.0], [1.49, 2.54, 7.19], [3.75, 10.47, 20.94], [1.66, 8.17, 21.77], [5.71, 2.64, 25.02], [1.3, 3.01, 21.47], [5.12, 1.51, 19.48], [9.83, 8.97, 16.06], [4.19, 9.31, 17.85], [1.04, 8.39, 25.0], [0.06, 4.0, 14.05], [6.38, 9.97, 19.79], [4.85, 7.77, 20.74], [10.6, 10.24, 22.87], [2.46, 5.05, 16.1], [7.29, 4.32, 17.62], [0.43, 0.74, 25.49], [9.46, 5.05, 19.21], [6.51, 8.21, 16.93], [7.59, 9.62, 22.13], [6.6, 1.66, 21.81], [6.58, 5.76, 23.71], [6.15, 4.62, 20.79], [0.06, 5.78, 21.81], [2.74, 6.88, 18.34], [4.6, 2.76, 16.42], [8.87, 4.2, 22.39], [4.15, 7.92, 23.63], [9.48, 10.31, 19.66], [1.95, 10.44, 15.67], [0.65, 6.98, 14.66], [0.1, 3.92, 24.32], [9.84, 3.58, 16.67], [1.41, 2.53, 16.1], [2.46, 0.85, 23.3], [7.2, 6.78, 19.15], [2.95, 5.48, 21.05], [1.15, 4.31, 18.63], [9.28, 7.46, 23.75], [6.19, 10.93, 15.68], [7.76, 4.06, 14.07], [3.65, 7.51, 15.34], [6.56, 8.22, 25.18], [8.64, 6.49, 16.07], [7.9, 1.15, 17.78], [2.64, 1.06, 18.15], [5.35, 10.84, 23.72], [0.98, 9.58, 18.1], [8.7, 1.72, 23.86], [10.89, 1.79, 18.65], [10.69, 7.44, 19.28], [0.97, 0.2, 20.72], [4.14, 3.36, 22.91], [5.84, 5.68, 15.83], [5.26, 1.22, 12.24], [7.59, 7.16, 24.18], [5.05, 6.84, 6.12], [8.94, 6.83, 19.33], [0.76, 8.86, 23.27], [0.92, 4.47, 2.18], [6.49, 0.54, 18.65], [0.87, 0.21, 18.84], [10.44, 10.38, 21.09], [2.53, 5.22, 17.87], [8.75, 10.07, 5.51], [1.02, 2.55, 14.35], [8.08, 2.81, 17.25], [9.44, 3.79, 9.64], [0.1, 7.48, 21.01], [5.37, 9.14, 24.24], [2.83, 8.05, 24.76], [8.93, 5.14, 17.2], [3.34, 0.89, 19.89], [9.77, 4.71, 20.94], [10.19, 9.09, 18.58], [10.27, 7.66, 25.22], [5.76, 4.1, 16.78], [5.87, 3.84, 14.03], [5.95, 6.39, 20.36], [10.97, 1.09, 9.55], [5.57, 0.35, 20.88], [9.33, 0.81, 18.75], [1.54, 2.58, 18.07], [9.79, 5.94, 23.08], [1.87, 4.25, 20.34], [5.91, 6.11, 9.28], [9.49, 9.94, 14.6], [4.13, 5.7, 15.36], [3.22, 5.17, 4.56], [10.32, 3.51, 18.5], [10.53, 1.88, 16.46], [3.97, 7.67, 17.3], [6.03, 9.38, 4.4], [1.65, 3.0, 4.36], [4.55, 9.35, 19.63], [7.99, 10.17, 20.5], [2.69, 2.46, 22.5], [6.2, 8.79, 21.45], [9.39, 6.31, 7.37], [4.61, 2.66, 3.88], [0.12, 5.75, 18.9], [3.08, 3.41, 15.85], [8.33, 7.06, 10.23], [9.73, 2.6, 7.04], [6.17, 4.2, 5.53], [7.19, 4.85, 22.3], [6.08, 1.89, 8.66], [2.84, 4.27, 12.52], [9.3, 4.55, 4.26], [1.73, 7.7, 7.61], [6.99, 0.11, 23.0], [2.73, 10.16, 17.7], [8.26, 2.35, 22.25], [0.57, 2.56, 25.33], [2.18, 1.42, 11.72], [1.98, 6.77, 15.76], [4.37, 4.57, 21.64], [4.29, 7.7, 3.07], [3.84, 5.4, 1.28], [3.99, 4.49, 8.0], [3.11, 9.23, 15.12], [5.75, 7.6, 15.23], [8.44, 0.42, 8.15], [5.54, 9.75, 16.8], [4.15, 10.39, 7.3], [6.24, 10.18, 14.08], [10.62, 8.11, 5.74], [5.44, 5.94, 12.03], [9.06, 9.08, 22.98], [3.27, 7.36, 13.53], [0.44, 3.98, 22.63], [6.73, 8.49, 18.72]]}, "run_times": ["r²SCAN relaxation (270 atoms): 71 s on 16 vCPUs (AMD EPYC).", "r²SCAN single point with a search for lower states in the DFT code (270 atoms): 135 s on 16 vCPUs (AMD EPYC).", "HSE06 relaxation (270 atoms): 19 s on one H200.", "HSE06 single point with a search for lower states in the DFT code (270 atoms): 35 s on one H200.", "HISS single point with a search for lower states in the DFT code (270 atoms): 63 s on one H100.", "TASK single point with a search for lower states in the DFT code (270 atoms): 129 s on 16 vCPUs (AMD EPYC)."]}